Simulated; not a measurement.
{"formula": "SrZnSn(PO4)2", "space_group": "P-1", "property": "point defect", "of": {"defect": "In on Sn's site"}, "method": {"name": "HSE06 supercell at one k-point, with the atoms held where r²SCAN left them after a search in PBEsol, and corrected for its size", "program": "VASP 6.6.1, with our DFT code for the band gap and the permittivities, and pydefect 0.10.1 for the correction"}, "notes": ["Charges from +1 to −1 were calculated, in a supercell of 52 atoms whose images lie 9.5 Å apart. There, at one mean-value k-point, away from Γ, VASP relaxed ten defect structures with PBEsol, and then, with r²SCAN, the best at each charge that the defect held. A relaxation stops, often at its first step in the second functional, once it is predicted to gain under 4 meV more in the first or 8 meV in the second, and that gain is counted. One that runs out of steps may have up to 50 meV left. The size correction (after Kumagai and Oba) uses a static permittivity of 6.6 to 11.1 by axis.", "VASP then ran HSE06 on three of the defect's structures and on the perfect cell, with the atoms held. Those are the states that were stable in r²SCAN or might become so, and the hybrid hasn't tested any other charge. The valence-band top is the perfect cell's highest level, moved by r²SCAN's step from its k-point to the true top, and the gap of 4.5 eV is HSE06's by our DFT code. These values leave out spin–orbit coupling, which hardly changes the ground state's gap.", "Only the nearest neighbours are listed, so longer bonds may be left out.", "The remaining notes are on the crystal's structure and ground state.", "The gap in r²SCAN is typically 20 to 30% too narrow, by our tests."], "caution": "Some of these results are doubtful; see the notes after them.", "values": {"host_band_gap_eV": 4.52, "stable_charges": [1, -1], "transition_levels": [{"charges": "+1/-1", "above_valence_band_eV": 2.2, "below_conduction_band_eV": 2.32}]}, "structure": {"cell": {"a": 5.343, "b": 8.291, "c": 9.474, "alpha": 109.89, "beta": 106.34, "gamma": 93.36}, "sites": [["Sr", "2i", 0.1144, 0.2622, 0.5089], ["Zn", "2i", 0.399, 0.6959, 0.8895], ["Sn", "2i", 0.0083, 0.8383, 0.1144], ["P", "2i", 0.1807, 0.5184, 0.245], ["P", "2i", 0.4513, 0.9776, 0.7365], ["O", "2i", 0.0516, 0.6052, 0.9014], ["O", "2i", 0.1328, 0.7083, 0.2697], ["O", "2i", 0.1704, 0.4918, 0.3937], ["O", "2i", 0.2441, 0.0419, 0.6331], ["O", "2i", 0.3048, 0.8215, 0.7501], ["O", "2i", 0.3061, 0.0676, 0.3169], ["O", "2i", 0.4473, 0.4982, 0.2125], ["O", "2i", 0.4055, 0.8735, 0.0958]], "relaxed_in": "r²SCAN", "starting_structure": "a calculated one from the Alexandria database"}, "ground_state": {"method": "r²SCAN", "program": "our DFT code", "energy_above_hull_meV_per_atom": 38, "magnetic_order": "none"}, "notes_on_the_results": {"notes": ["As the Fermi level rises through the gap, the defect's charge goes from +1 to −1. (+1/−1) lies 2.20 eV above the valence-band top and 2.32 eV below the conduction-band bottom. It takes more than one electron at once (negative U), and there the charge 0 lies 0.36 eV higher.", "Counting from the valence-band top, the study from r²SCAN's energies, in the same gap, has (+1/−1) at 2.07 eV.", "At a charge of −1, it has 4 O at 2.19 to 2.45 Å, where Sn had 4 O at 2.09 to 2.35 Å. At a charge of +1, it has 5 O at 2.04 to 2.21 Å, where Sn had 4 O at 2.09 to 2.35 Å, and lies 0.4 Å off the site, and 2 O atoms have moved 1.2 to 1.4 Å off their sites.", "HSE06 often makes so wide a gap too narrow, by a few tenths of an eV or, in the widest, by over 2 eV, so levels may lie further from one edge or both than is given, and one just inside the true gap may be missed."], "on_the_method": {"known_error": "Twenty donors' levels were 0.13 eV from measured ones on average, but the eight deeper than 0.1 eV were 0.3 off and the worst 1.2."}}, "run_times": {"this_property": ["Our DFT code, r²SCAN single point (26 atoms, 36 k-points): 8 s on 16 vCPUs (Intel Xeon).", "Our DFT code, HSE06 single point with band energies (26 atoms, 16 k-points, bands at 2 k-points): 76 s on 16 vCPUs (AMD EPYC).", "Our DFT code, r²SCAN single point with band energies (26 atoms, 54 k-points, bands at 4 k-points): 6 s on 16 vCPUs (AMD EPYC).", "Our DFT code, r²SCAN DFPT Γ-point phonons, permittivity and Born charges with their ground state (26 atoms, 36 k-points, further k-points of its own for the field's response): 1.9 min on 16 vCPUs (Intel Xeon).", "pydefect, finite-size charge corrections, 11 runs: 2 to 3 s each on 4 vCPUs, summing to 26 s.", "Its runs, timed or not, include those on the perfect crystal, and the semilocal search for the defect's structures."]}}